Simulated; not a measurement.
{"formula": "Sr2Ru7O18", "space_group": "P-1", "property": "band gap", "method": {"name": "HSE06, without phonons or spin–orbit coupling", "program": "dft", "known_error": "In our one test on a magnet of a 4d or 5d metal HSE06's gap was about 2 eV wider than the measured one, and in 44 magnetic insulators of 3d metals it missed by 0.7 eV on average."}, "notes": ["Whether the gap is direct is judged in the zone of the magnetic cell, which is twice as large as the crystal's primitive cell and folds its bands.", "The remaining notes are on the crystal's structure and ground state.", "r²SCAN can choose the wrong magnetic order, or give one to a crystal that really has none."], "caution": "Some of these results are doubtful; see the notes after them.", "structure": {"cell": {"a": 6.665, "b": 7.048, "c": 7.538, "alpha": 92.39, "beta": 95.24, "gamma": 115.94}, "sites": [["Sr", "2i", 0.3148, 0.6826, 0.1046], ["Ru", "1a", 0, 0, 0], ["Ru", "2i", 0.1702, 0.3813, 0.6955], ["Ru", "2i", 0.2056, 0.8781, 0.6891], ["Ru", "2i", 0.387, 0.2803, 0.3831], ["O", "2i", 0.0637, 0.2723, 0.916], ["O", "2i", 0.0911, 0.7616, 0.4537], ["O", "2i", 0.0917, 0.1295, 0.2508], ["O", "2i", 0.1043, 0.6058, 0.7832], ["O", "2i", 0.2831, 0.1682, 0.6099], ["O", "2i", 0.287, 0.0111, 0.9305], ["O", "2i", 0.32, 0.5159, 0.4769], ["O", "2i", 0.4835, 0.5509, 0.8109], ["O", "2i", 0.4969, 0.0838, 0.3238]], "relaxed_in": "r²SCAN", "starting_structure": "a guess, made by putting other elements into another crystal's structure, and relaxing or resizing it with learned potentials"}, "values": {"band_gap_eV": 1.09, "gap_type": "indirect", "least_direct_gap_eV": 1.15}, "ground_state": {"method": "r²SCAN", "program": "dft", "energy_above_hull_meV_per_atom": 15, "band_gap_eV": 0.07, "magnetic_order": "antiferromagnetic", "kind_of_order_is_decided_in_this_method": false}, "notes_on_the_results": {"notes": ["HSE06 can hold up moments and open a false gap in a compound of a 4d or 5d metal that is really a metal, as many ruthenates and molybdates are.", "The remaining notes are on the crystal's structure and ground state.", "The magnetic order is undecided, since the lowest states are too close to rank with confidence.", "Against the structure on which the magnetic orders were first compared, the lowest one's relaxation strains the crystal by up to 1.9% and shifts atoms by up to 0.10 Å.", "The ground state leaves out spin–orbit coupling, which is strong on Ru, and can change or remove the moments, and with them the order and any gap."]}, "run_times": {"this_property": ["HSE06 single point with band energies (54 atoms, 12 k-points, bands at 7 k-points, spin-polarised): 2.4 min on 32 vCPUs (AMD EPYC)."]}}